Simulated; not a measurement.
{"formula": "Au2Zn8In", "space_group": "C2/m", "property": "Mössbauer parameters", "of": {"nucleus": "197Au"}, "method": {"name": "r²SCAN", "program": "dft", "known_error": "Those of linear gold(I) were 11 to 38% too small, and those of square-planar gold(III) up to 1.9 mm/s off, most of all where the measured one is near zero."}, "notes": ["Spin–orbit coupling is left out, which can move the gradients at and beside Au and In. In our tests it moved some heavy elements' by next to nothing, and Bi's in Bi₂Se₃ by over half.", "Where the asymmetry is near 1, the signs and Vzz's axis say little.", "The line was fitted to shifts from −1.47 to +2.45 mm/s, so one outside that range may be further off."], "values": {"sites": {"Au": {"isomer_shift_mm_per_s": null, "quadrupole_splitting_mm_per_s": -2.02, "Vzz_1e21_V_per_m2": -17.1, "asymmetry": 0.84, "Vzz_axis": "at 48° to its shortest bond (to Zn)"}}}, "structure": {"cell": {"a": 12.657, "b": 5.717, "c": 5.174, "beta": 99.56}, "sites": [["Au", "4i", 0.244, 0, 0.2854], ["Zn", "4i", 0.2484, 0, 0.7951], ["Zn", "4i", 0.4319, 0, 0.1413], ["Zn", "8j", 0.0924, 0.2533, 0.4387], ["In", "2a", 0, 0, 0]], "relaxed_in": "r²SCAN", "starting_structure": "a calculated one from the Alexandria database"}, "ground_state": {"method": "r²SCAN", "program": "dft", "energy_above_hull_meV_per_atom": 109, "magnetic_order": "none"}, "notes_on_the_results": {"notes": ["The parameters are for atoms at rest. Velocities are for the γ ray of 77.3 keV. The splitting has the sign of eQVzz, for the ground level's tabulated quadrupole moment Q of +547 mb (Stone, IAEA, INDC(NDS)-0833, 2021).", "At Au the isomer shift comes out as +3.51 mm/s.", "By Löwdin's projections in the DFT code, Au's d orbitals hold 9.76 electrons, and dxy + dx²−y² − (dxz + dyz)/2 − dz² is +0.03, with z along the axis of Vzz. These counts move charge from anions to cations, so they compare only between sites with like neighbours, and to about 0.03 electron. A positive imbalance makes Vzz more positive, but uneven p orbitals, which aren't counted, often outweigh it.", "The isomer shift is against a source in Pt, from the density at the nucleus by a straight line that is fitted to the measured shifts of 12 sites. It misses those by nearly a fifth of their range, so the shift isn't given as a value."]}, "run_times": {"this_property": ["r²SCAN single point with electric field gradients (11 atoms, 1,080 k-points): 52 s on 4 vCPUs (Intel Xeon).", "r²SCAN single point with electric field gradients on a coarser k-mesh as a check (11 atoms, 540 k-points): 28 s on 4 vCPUs (Intel Xeon).", "r²SCAN single point (11 atoms, 504 k-points): 24 s on 16 vCPUs (Intel Xeon).", "Together these used 12 vCPU-minutes."]}}